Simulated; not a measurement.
{"reaction": "[Sn(H₂O)₅]²⁺ + C₆H₄O₂²⁻ ⇌ [Sn(C₆H₄O₂)(H₂O)₂] + 3 H₂O", "what": "Binding of C₆H₄O₂²⁻, to give Sn(II) with 1 × catecholate, at a net charge of 0", "ligand": {"name": "catecholate", "as_a_neutral_molecule": "C₆H₆O₂", "SMILES_without_its_movable_protons,_and_with_its_donors_numbered": "[O-:1]c1ccccc1[O-:2]"}, "about": "An equilibrium in water at 25 °C and infinite dilution, of the sort that decides what wet etches, cleans and polishes dissolve and keep in solution. A complex here has one central atom, and is given in its lowest form found, with whatever number of bound waters that has. Ions and ligands are crossed to fill series, so many of these species would really precipitate, polymerise or react further, or form too slowly to be seen, and none of that is considered.", "series": ["Binding of C₆H₄O₂²⁻, to give M(II) with 1 × catecholate, at a net charge of 0", "Binding of L, with a charge of −2, to give Sn(II) with 1 × L, at a net charge of 0", "Binding of C₆H₄O₂²⁻, to give Sn(II) with n × catecholate, at a net charge of +2 − 2n"], "method": {"solvent": "There are two models of the water, both inside a continuum. The fuller one gives each solute 12 explicit outer waters, beyond any that are bound to its centre. The other has no outer waters. The continuum has no hydrogen bonds, and hydrates small or highly charged ions too weakly, so without outer waters a reaction that neutralises charge is often too favourable by many powers of ten.", "structures": "The learned potential OrbMol-v2, with a cheap continuum and corrections from DFT, searched the number of bound waters, the donors, the protons' places, the shape and the conformation. The lowest forms were then relaxed in B3LYP-D4 by PySCF, in C-PCM water with SMD's radii, with def2-SVP on H to F, def2-TZVP on heavier atoms (less the main groups' f functions), and diffuse functions on N, chalcogens and halogens. They were ranked by their free energy in ωB97M-V, the main method, less 8 kJ/mol for each bound water, which is our estimate of its gain from outer waters. The lowest was given outer waters, as were any close second and any likely form with one or two more bound waters, which may last only among outer ones. The lowest of those was then taken, by that method and the potential's vibrations, or by DFT's own where those were in doubt. It's used in every method. The model with no outer waters uses the form from which that cluster was begun, which needn't be its own lowest. Except under its clusters, a species is described below as it is with no outer waters.", "outer_waters": "The learned potential searched about 250 arrangements of the outer waters on that form, and B3LYP-D4 relaxed the whole of the likeliest cluster in which the solute keeps its protons and ligands. Its vibrations are from one-sided differences of DFT's forces, less the potential's estimate of their anharmonic error. A solute X has the chemical potential of X(H₂O)₁₂, less that of (H₂O)₁₂ at a twelfth of the liquid's concentration. One minimum so stands for the liquid's many arrangements. Bound waters may come off as it relaxes, which leaves more than 12 outer ones, and those further ones are subtracted at water's own chemical potential. The solute's conformation isn't searched again among the waters, so it may keep an inner hydrogen bond that they would really open. A free ligand, or an ion with only water's ligands, usually has the mean of two or three independent searches. Any CCSD(T) value with outer waters is ωB97M-V's, plus what CCSD(T) changes in the reaction without them, in which each proton is for this counted as H₃O⁺ less H₂O. There is none if a species has another form among the waters.", "free_energies": "All methods share the terms for nuclear motion: a rigid rotor with B3LYP-D4's unscaled harmonic vibrations, from differences of its forces, with Grimme's free-rotor entropy for modes under about 100 cm⁻¹. Small imaginary wavenumbers, which waters' nearly free turns often give, count as real. The terms include the spin's multiplicity and the symmetry number, which for a complex and its clusters is that of its donors on the nearest ideal polyhedron, halved if it's chiral and its ligand isn't. A linear complex has the whole molecule's, if that is larger. Other forms, conformers and orbital degeneracy aren't counted. Solutes are at 1 mol/L, and water is the pure liquid.", "further_searches": "The outer waters of [Sn(H₂O)₅]²⁺ were searched three more times than usual, since its first result was in doubt, and it has the mean of the clusters that are given below.", "energies": "Final energies are single points by PySCF, in the def2-TZVPD basis with density fitting, in SMD's continuum of water at 25 °C, with SMD18's radii for Br and I and at least 2 Å for each metal. Elements past Kr have def2's scalar-relativistic core potentials, and there is no other relativity, no spin–orbit coupling and no counterpoise correction. The second continuum is C-PCM, with 1.2 times the van der Waals radii (1.32 Å for H, and at least 2.4 Å for metals) and no surface tensions. The values in a vacuum are on the same structures. There most ions with two or more negative charges don't bind their last electrons, which only the basis holds in. CCSD(T) is a composite estimate of its basis limit in a vacuum, with ωB97M-V's solvation energy added: Hartree–Fock in quadruple zeta, MP2's correlation extrapolated from triple and quadruple zeta (both by PySCF), and Psi4's DLPNO-CCSD(T) less its local MP2 in triple zeta, with its normal cut-offs, but for a tight one on pairs and looser ones on triples. The bases are jun-cc-pV(n+d)Z for H, B to F and Al to Cl, cc-pwCVnZ for the d block, and aug-cc-pwCVnZ less its highest diffuse shell for the heavier p block, with core potentials from Cu on. The d block's outer cores and the heavier p block's d shells are correlated, and other cores are frozen. On 14 small reactions of ours, the local approximation was 0.014 eV (0.6% of their mean size) from canonical CCSD(T) on average, and at most 0.04 eV (3%), and bound every complex a little too weakly.", "water": "With outer waters, a water molecule's chemical potential is the step from (H₂O)₁₂ to (H₂O)₁₃, by the means of about 16 searches of each. Without them, it's that of one molecule in the continuum, at 55.34 mol/L.", "properties": "Charges, spins and Wiberg's bond orders are of ωB97M-V's orbitals in SMD, in intrinsic atomic orbitals that are built on the free atoms' Hartree–Fock orbitals. The frontier levels are that calculation's too, where the lowest empty one is often a diffuse state, and the dipole is about the centre of mass.", "tests": "Of 464 species that were searched again with twice the starts, 13 came out over 14 kJ/mol lower with outer waters, which is 2.5 powers of ten in a constant, and 13 as much higher. The largest fall was 25 kJ/mol. Of 925 searches of outer waters on ions that had several, 1 ended over 25 kJ/mol above their middle one, or the lower of two. Such a stray is left out, but wouldn't be noticed in a complex with a ligand, which nearly always has only one. In 189 reactions with no outer waters, ωB97M-V/def2-QZVPPD was 2.9 kJ/mol from the main method on average (4.2% of their free energies' mean size). In 189 reactions with no outer waters, ωB97M-V by Psi4 was 0.9 kJ/mol from the main method on average (1.3% of their free energies' mean size).", "runs": "The runs below include those on rival forms, whose warnings needn't apply to the forms that are used."}, "results": [{"model": "with 12 outer waters", "equation": "[Sn(H₂O)₅]²⁺ + C₆H₄O₂²⁻ ⇌ [Sn(C₆H₄O₂)(H₂O)₂] + 3 H₂O", "known_error": "Against 553 binding constants that were measured, or follow from measured constants, ωB97M-V's values with 12 outer waters were 2.5 powers of ten off on average (50% of their mean size), with a mean error of +1.8. The other methods' average misses were: PBE0-D3(BJ) 3.3, r²SCAN-D4 2.9, CCSD(T) 2.5 (on 131). Between like-charged cases that differ only in the ion or the ligand, the 2741 changes were off by 67% of their measured mean size, and 92% of the 1754 of a power of ten or more had the right sign. Within one oxidation state, the 2708 changes were off by 67% of their measured mean size, and 92% of the 1736 of a power of ten or more had the right sign. The check of ωB97M-V, whose marks were 2 powers of ten, 50% and 85%, was missed. For the 172 with a ligand that we class, like this one, as binding by two donors, the mean error was +2.3, with a standard deviation of 1.8. For the 77 with this case's charges, the mean error was +2.1, with a standard deviation of 2.1. For the 15 with this ion, the mean error was +0.1, with a standard deviation of 3.9. For the 9 with this ligand, the mean error was +2.7, with a standard deviation of 2.2.", "scatter": "Independent searches of one solute's outer waters scatter by about 6 kJ/mol, which here is a standard deviation of about 1.3 in the value.", "log₁₀ K of binding": {"ωB97M-V": 21.7, "PBE0-D3(BJ)": 21.8, "r²SCAN-D4": 19.5, "CCSD(T)": 24.4}, "agreement": "The 4 methods agree in sign, and span 4.9, or 23% of ωB97M-V's value. They share the structures and the model of the water, whose errors aren't in that spread."}, {"model": "with no outer waters", "equation": "[Sn(H₂O)₅]²⁺ + C₆H₄O₂²⁻ ⇌ [Sn(C₆H₄O₂)(H₂O)₂] + 3 H₂O", "known_error": "Against 553 binding constants that were measured, or follow from measured constants, ωB97M-V's values with no outer waters were 9.3 powers of ten off on average (185% of their mean size), with a mean error of +9.3. The other methods' average misses were: PBE0-D3(BJ) 10.0, r²SCAN-D4 10.1, LC-ωPBE-D3(BJ) 10.4, CCSD(T) 9.1 (on 188). Between like-charged cases that differ only in the ion or the ligand, the 2741 changes were off by 121% of their measured mean size, and 93% of the 1754 of a power of ten or more had the right sign. Within one oxidation state, the 2708 changes were off by 120% of their measured mean size, and 93% of the 1736 of a power of ten or more had the right sign. The check of ωB97M-V, whose marks were 2 powers of ten, 50% and 85%, was missed. For the 172 with a ligand that we class, like this one, as binding by two donors, the mean error was +9.8, with a standard deviation of 4.6. For the 77 with this case's charges, the mean error was +10.2, with a standard deviation of 3.4. For the 15 with this ion, the mean error was +10.8, with a standard deviation of 7.8. For the 9 with this ligand, the mean error was +15.7, with a standard deviation of 6.3.", "log₁₀ K of binding": {"ωB97M-V": 39.9, "PBE0-D3(BJ)": 39.3, "r²SCAN-D4": 38.5, "LC-ωPBE-D3(BJ)": 41.9, "CCSD(T)": 42.6}, "agreement": "The 5 methods agree in sign, and span 4.1, or 10% of ωB97M-V's value. They share the structures and the model of the water, whose errors aren't in that spread.", "in_another_continuum": {"ωB97M-V in C-PCM": 53.1}}], "free_energy's_parts_kJ_per_mol": {"ωB97M-V energy in a vacuum": -1846.2, "ωB97M-V SMD solvation": 1650.5, "B3LYP-D4 nuclear motion, with spin and symmetry": -31.9, "total with no outer waters": -227.5, "ωB97M-V change to the model with outer waters": 103.8, "total with 12 outer waters": -123.8}, "species": [{"species": "[Sn(H₂O)₅]²⁺", "spin": "singlet", "coordination_number": 5, "shape": "irregular, and nearest to square pyramidal", "bonds_to_the_centre": [{"donor": "H₂O", "B3LYP-D4_lengths_Å": [2.319, 2.481, 2.482, 2.491, 2.507], "ωB97M-V_bond_orders": [0.33, 0.26, 0.25, 0.25, 0.25]}], "ωB97M-V_charges_e": {"Sn": 1.26, "H₂O, on average": 0.15}, "most_positive_proton": {"on": "O", "ωB97M-V_charge_e": 0.44, "B3LYP-D4_bond_length_Å": 0.973}, "ωB97M-V_levels_eV": {"highest filled": -10.221, "lowest empty": 0.489}, "ωB97M-V_dipole_D": 5.11, "ωB97M-V_SMD_solvation_energy_kJ_per_mol": -917.5, "CCSD_T1_diagnostic": 0.0118, "B3LYP-D4_zero_point_energy_kJ_per_mol": 315.7, "symmetry_number": 4, "searched": {"relaxations by the learned potential": 264, "constitutions ranked by DFT": 10, "forms that DFT began to relax": 6}, "other_forms": [{"form": "[Sn(H₂O)₆]²⁺", "spin": "singlet", "shape": "pentagonal pyramidal", "donors": {"H₂O": 6}, "free_energy_above_it_with_no_outer_waters_kJ_per_mol": {"ωB97M-V": 6.6, "PBE0-D3(BJ)": 8.4, "r²SCAN-D4": 5.4, "LC-ωPBE-D3(BJ)": 10.0}}, {"form": "[Sn(H₂O)₄]²⁺", "spin": "singlet", "shape": "seesaw", "donors": {"H₂O": 4}, "free_energy_above_it_with_no_outer_waters_kJ_per_mol": {"ωB97M-V": 3.4, "PBE0-D3(BJ)": 4.0, "r²SCAN-D4": 6.8, "LC-ωPBE-D3(BJ)": -0.4}}], "forms_compared_with_outer_waters": {"about": "Each is from its own search, and as DFT left it. Their free energies are by ωB97M-V and the learned potential's vibrations, and are unsure by about 10 kJ/mol. ", "forms": [{"form": "[Sn(H₂O)₅]²⁺", "spin": "singlet", "shape": "square pyramidal", "donors": {"H₂O": 5}, "free_energy_kJ_per_mol": 0}, {"form": "[Sn(H₂O)₆]²⁺", "spin": "singlet", "shape": "pentagonal pyramidal", "donors": {"H₂O": 6}}]}, "its_clusters_with_outer_waters": [{"hydrogen_bonds_given_to_the_outer_waters": 8, "hydrogen_bonds_taken_from_them": 2, "ωB97M-V_charge_on_them_e": 0.56, "B3LYP-D4_bonds_to_the_centre_Å": {"H₂O": [2.218, 2.295, 2.387, 2.653, 2.821]}, "ωB97M-V_chemical_potential_less_that_with_no_outer_waters_kJ_per_mol": -32.2}, {"hydrogen_bonds_given_to_the_outer_waters": 9, "hydrogen_bonds_taken_from_them": 3, "ωB97M-V_charge_on_them_e": 0.55, "B3LYP-D4_bonds_to_the_centre_Å": {"H₂O": [2.281, 2.332, 2.442, 2.587, 2.758]}, "ωB97M-V_chemical_potential_less_that_with_no_outer_waters_kJ_per_mol": -6.0}, {"hydrogen_bonds_given_to_the_outer_waters": 9, "hydrogen_bonds_taken_from_them": 2, "ωB97M-V_charge_on_them_e": 0.58, "B3LYP-D4_bonds_to_the_centre_Å": {"H₂O": [2.224, 2.322, 2.39, 2.698, 2.752]}, "ωB97M-V_chemical_potential_less_that_with_no_outer_waters_kJ_per_mol": -17.1}, {"hydrogen_bonds_given_to_the_outer_waters": 10, "hydrogen_bonds_taken_from_them": 2, "ωB97M-V_charge_on_them_e": 0.6, "B3LYP-D4_bonds_to_the_centre_Å": {"H₂O": [2.259, 2.321, 2.441, 2.565, 2.777]}, "ωB97M-V_chemical_potential_less_that_with_no_outer_waters_kJ_per_mol": -20.9}, {"hydrogen_bonds_given_to_the_outer_waters": 10, "hydrogen_bonds_taken_from_them": 2, "ωB97M-V_charge_on_them_e": 0.63, "B3LYP-D4_bonds_to_the_centre_Å": {"H₂O": [2.229, 2.364, 2.514, 2.525, 2.742]}, "ωB97M-V_chemical_potential_less_that_with_no_outer_waters_kJ_per_mol": -21.6}]}, {"species": "C₆H₄O₂²⁻", "spin": "singlet", "ωB97M-V_most_negative_donor's_charge_e": -0.92, "ωB97M-V_levels_eV": {"highest filled": -6.271, "lowest empty": 1.374}, "ωB97M-V_dipole_D": 12.17, "ωB97M-V_SMD_solvation_energy_kJ_per_mol": -926.7, "CCSD_T1_diagnostic": 0.017, "B3LYP-D4_zero_point_energy_kJ_per_mol": 218.0, "symmetry_number": 2, "searched": {"relaxations by the learned potential": 132, "constitutions ranked by DFT": 1, "forms that DFT began to relax": 3}, "its_clusters_with_outer_waters": [{"hydrogen_bonds_given_to_the_outer_waters": 0, "hydrogen_bonds_taken_from_them": 6, "ωB97M-V_charge_on_them_e": -0.68, "ωB97M-V_chemical_potential_less_that_with_no_outer_waters_kJ_per_mol": -67.7}, {"hydrogen_bonds_given_to_the_outer_waters": 0, "hydrogen_bonds_taken_from_them": 6, "ωB97M-V_charge_on_them_e": -0.68, "ωB97M-V_chemical_potential_less_that_with_no_outer_waters_kJ_per_mol": -67.4}, {"hydrogen_bonds_given_to_the_outer_waters": 0, "hydrogen_bonds_taken_from_them": 6, "ωB97M-V_charge_on_them_e": -0.65, "ωB97M-V_chemical_potential_less_that_with_no_outer_waters_kJ_per_mol": -65.4}]}, {"species": "[Sn(C₆H₄O₂)(H₂O)₂]", "spin": "singlet", "coordination_number": 4, "shape": "distorted seesaw", "opposite_each_other": ["H₂O and H₂O"], "bonds_to_the_centre": [{"donor": "phenolic O of C₆H₄O₂", "B3LYP-D4_lengths_Å": [2.125, 2.127], "ωB97M-V_bond_orders": [0.55, 0.55]}, {"donor": "H₂O", "B3LYP-D4_lengths_Å": [2.628, 2.635], "ωB97M-V_bond_orders": [0.19, 0.19]}], "ωB97M-V_charges_e": {"Sn": 1.11, "C₆H₄O₂": -1.32, "H₂O, on average": 0.1}, "most_positive_proton": {"on": "O", "ωB97M-V_charge_e": 0.423, "B3LYP-D4_bond_length_Å": 0.971}, "ωB97M-V_levels_eV": {"highest filled": -7.614, "lowest empty": 0.785}, "ωB97M-V_dipole_D": 6.64, "ωB97M-V_SMD_solvation_energy_kJ_per_mol": -101.3, "CCSD_T1_diagnostic": 0.0144, "B3LYP-D4_zero_point_energy_kJ_per_mol": 349.9, "symmetry_number": 2, "searched": {"relaxations by the learned potential": 176, "constitutions ranked by DFT": 19, "forms that DFT began to relax": 9}, "other_forms": [{"form": "[Sn(C₆H₄O₂)(H₂O)]", "spin": "singlet", "shape": "trigonal pyramidal", "donors": {"phenolic O of C₆H₄O₂": 2, "H₂O": 1}, "free_energy_above_it_with_no_outer_waters_kJ_per_mol": {"ωB97M-V": -5.4, "PBE0-D3(BJ)": -6.8, "r²SCAN-D4": -4.6, "LC-ωPBE-D3(BJ)": -7.4}}, {"form": "[Sn(C₆H₄O₂)]", "spin": "singlet", "shape": "bent", "donors": {"phenolic O of C₆H₄O₂": 2}, "free_energy_above_it_with_no_outer_waters_kJ_per_mol": {"ωB97M-V": 11.1, "PBE0-D3(BJ)": 6.5, "r²SCAN-D4": 13.2, "LC-ωPBE-D3(BJ)": 8.1}}], "B3LYP-D4_harmonic_wavenumbers_cm⁻¹": "36 58 74 81 98 109 120 153 173 208 252 262 323 361 366 431 437 474 514 531 578 610 622 755 757 799 867 868 944 986 1042 1107 1143 1210 1273 1281 1357 1474 1504 1574 1575 1616 1628 3167 3174 3182 3192 3747 3748 3826 3827", "B3LYP-D4_atoms_Å": "Sn 0.000 0.000 0.000; O 1.969 -0.171 -0.780; C 2.922 -0.089 0.175; C 4.289 -0.172 -0.115; C 5.239 -0.081 0.913; C 4.825 0.094 2.237; C 3.458 0.178 2.542; C 2.500 0.089 1.525; O 1.172 0.166 1.767; H 4.600 -0.309 -1.155; H 6.304 -0.147 0.672; H 5.563 0.165 3.041; H 3.121 0.315 3.573; O 0.403 -2.573 0.348; O 0.612 2.551 -0.254; H 1.254 -2.700 0.800; H -0.255 -2.963 0.947; H 1.458 2.720 0.193; H -0.028 3.118 0.207", "forms_compared_with_outer_waters": {"about": "Each is from its own search, and as DFT left it. Their free energies are by ωB97M-V and the learned potential's vibrations, and are unsure by about 10 kJ/mol. ", "forms": [{"form": "[Sn(C₆H₄O₂)(H₂O)₂]", "spin": "singlet", "shape": "seesaw", "donors": {"phenolic O of C₆H₄O₂": 2, "H₂O": 2}, "free_energy_kJ_per_mol": 0}, {"form": "[Sn(C₆H₄O₂)(H₂O)]", "spin": "singlet", "shape": "trigonal pyramidal", "donors": {"phenolic O of C₆H₄O₂": 2, "H₂O": 1}, "free_energy_kJ_per_mol": 14}]}, "its_clusters_with_outer_waters": [{"hydrogen_bonds_given_to_the_outer_waters": 4, "hydrogen_bonds_taken_from_them": 5, "ωB97M-V_charge_on_them_e": -0.04, "B3LYP-D4_bonds_to_the_centre_Å": {"phenolic O of C₆H₄O₂": [2.163, 2.167], "H₂O": [2.502, 2.649]}, "ωB97M-V_chemical_potential_less_that_with_no_outer_waters_kJ_per_mol": -9.7}], "the_first_cluster's_B3LYP-D4_atoms_Å": "Sn 0.000 0.000 0.000; O 1.996 0.166 -0.815; C 2.964 0.265 0.131; C 4.322 0.346 -0.195; C 5.282 0.466 0.819; C 4.887 0.507 2.160; C 3.528 0.428 2.497; C 2.562 0.304 1.493; O 1.234 0.238 1.765; H 4.615 0.319 -1.247; H 6.341 0.529 0.555; H 5.634 0.603 2.952; H 3.205 0.462 3.540; O 0.718 -2.380 0.276; O 0.101 2.647 -0.053; H 0.569 -2.848 -0.585; H 0.125 -2.805 0.945; H 0.995 2.971 0.224; H -0.531 2.927 0.657; O 2.508 -1.693 -2.785; H 2.514 -1.150 -3.605; H 2.355 -1.035 -2.065; O 0.410 2.168 3.572; H 0.727 1.480 2.940; H 1.074 2.892 3.514; O 3.762 3.920 -1.760; H 3.234 3.229 -2.237; H 3.541 4.756 -2.196; O 2.569 0.136 -4.905; H 1.776 0.129 -5.462; H 2.417 0.860 -4.247; O 0.520 -1.422 3.794; H 0.798 -0.792 3.082; H 0.037 -0.879 4.434; O 2.233 1.944 -2.877; H 1.340 2.366 -2.916; H 2.163 1.303 -2.125; O 0.537 -3.446 -2.236; H 1.227 -2.808 -2.560; H -0.282 -3.185 -2.683; O -1.579 3.162 2.025; H -1.727 4.092 2.253; H -0.907 2.834 2.681; O -0.800 -3.311 2.350; H -0.415 -2.627 2.956; H -1.734 -3.069 2.254; O -0.287 3.055 -2.706; H -0.332 4.001 -2.909; H -0.233 3.002 -1.719; O 2.258 4.242 3.271; H 2.435 4.123 2.309; H 1.834 5.110 3.344; O 2.626 3.458 0.661; H 3.067 3.733 -0.185; H 3.008 2.586 0.859"}], "run_times": ["a search by a learned potential (OrbMol-v2, with a cheap continuum), with single points by B3LYP-D4 in C-PCM water in PySCF, 3 runs (3 to 19 atoms): 18 to 232 s each on 8 vCPUs (AMD EPYC).", "relaxation of the likeliest forms by B3LYP-D4 in C-PCM water, in PySCF, 3 runs (13 to 22 atoms): 118 to 634 s each on 8 vCPUs (AMD EPYC).", "a search by a learned potential (OrbMol-v2, with a cheap continuum), with single points and forces by B3LYP-D4 in C-PCM water in PySCF, 2 runs (19 to 25 atoms): 189 to 480 s each on 8 vCPUs (AMD EPYC, Intel Xeon).", "relaxation of the likeliest forms by B3LYP-D4 in C-PCM water, in PySCF, 2 runs (3 to 12 atoms): 17 to 85 s each on 4 vCPUs (AMD EPYC).", "vibrations by B3LYP-D4 in C-PCM water, in PySCF, 3 runs (3 to 13 atoms): 5 to 442 s each on 4 vCPUs (AMD EPYC).", "def2-TZVPD single points in PySCF, in four functionals in SMD water, and in ωB97M-V also in C-PCM and a vacuum, 10 runs (3 to 19 atoms): 11 to 588 s each on 4 vCPUs (AMD EPYC, Intel Xeon).", "vibrations by B3LYP-D4 in C-PCM water, in PySCF, 5 runs (13 to 19 atoms): 145 to 549 s each on 16 vCPUs (AMD EPYC).", "a search of outer waters by a learned potential (OrbMol-v2, with a cheap continuum), 13 runs (48 to 58 atoms): 580 to 1,226 s each on 32 vCPUs (AMD EPYC, Intel Xeon).", "relaxation with outer waters by B3LYP-D4 in C-PCM water, in PySCF, 13 runs (48 to 58 atoms): 406 to 1,214 s each on 16 vCPUs (AMD EPYC, Intel Xeon).", "def2-TZVPD single points in PySCF, in three functionals in SMD water, 10 runs (48 to 55 atoms): 682 to 1,150 s each on 16 vCPUs (AMD EPYC, Intel Xeon).", "vibrations with outer waters by B3LYP-D4 in C-PCM water, in PySCF, 18 runs (48 to 55 atoms): 985 to 2,770 s each on 32 vCPUs (AMD EPYC, Intel Xeon).", "a search for forms with more bound waters by a learned potential (OrbMol-v2, with a cheap continuum), with single points by B3LYP-D4 in C-PCM water in PySCF (22 atoms): 91 s on 8 vCPUs (Intel Xeon).", "def2-TZVPD single points in PySCF, in three functionals in SMD water, 3 runs (52 to 58 atoms): 805 to 975 s each on 32 vCPUs (AMD EPYC)."]}